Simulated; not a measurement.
{"series": "Capture at the levels of W_Hf–v_Hf in Hf₀.₅Zr₀.₅O₂ in hafnia's polar orthorhombic form, with Hf and Zr in alternate (001) planes", "what_changes": "the charge", "about": "These values are gathered from the members' own records, and the series may have further members that aren't given here. A pair of members is compared in the methods that have both. The methods disagree on it if two put it in opposite orders, each by more than any stated margin, and it's otherwise too close to tell if one is within that margin. Signs are counted likewise. A percentage is null where the mean size is within the margin. Agreement between methods doesn't show that they're right.", "quantities": [{"quantity": "the level above the valence band, in eV", "methods_and_checks": ["DFT, in supercells of 120 to 224 sites, with the screened hybrid HSE06, r²SCAN with 1/ε∞ of exact exchange (DD-r²SCAN), the middle-range hybrid HISS and plain r²SCAN. Each has its own band edges and its own curves, along the line between the two charges' minima. A small v is a vacancy. HSE06's levels passed their lab check, missing 55 measured ones, mostly in Si, Ge and GaN, by 0.13 eV on average (10% of the gap), while HISS's and r²SCAN's failed it. HSE06's differences within a host missed by 0.14 eV, nearly their own mean size, its only three in oxides were about 0.4 eV too shallow, and no gate oxide or silicon nitride was checked."], "members": [{"member": "(+1/0)", "note": "0 is never the stable charge.", "HSE06": 1.65, "HISS": 2.17, "r²SCAN": 0.86}, {"member": "(-1/-2)", "note": "-1 is never the stable charge. Its own record has further notes.", "HSE06": 1.46, "DD-r²SCAN": 1.91, "HISS": 2.09, "r²SCAN": 0.73}, {"member": "(-2/-3)", "HSE06": 3.89, "DD-r²SCAN": 4.16, "HISS": 4.28, "r²SCAN": 3.24}]}, {"quantity": "the mean of the two charges' relaxation energies, in eV", "methods_and_checks": ["DFT, in supercells of 120 to 224 sites, with the screened hybrid HSE06, r²SCAN with 1/ε∞ of exact exchange (DD-r²SCAN), the middle-range hybrid HISS and plain r²SCAN. Each has its own band edges and its own curves, along the line between the two charges' minima. A small v is a vacancy. These missed their lab check: 20 in HSE06, mostly in GaN, were too large by 0.17 eV on average (53% of their mean), as an offset and not a factor, though changes within a host were good to 28%."], "members": [{"member": "(+1/0)", "note": "0 is never the stable charge. r²SCAN's rests on an extended curve.", "HSE06": 1.55, "DD-r²SCAN": 1.58, "HISS": 1.67, "r²SCAN": 1.28}, {"member": "(-1/-2)", "note": "-1 is never the stable charge. Its own record has further notes. r²SCAN's rests on an extended curve.", "HSE06": 1.52, "DD-r²SCAN": 1.63, "HISS": 1.75, "r²SCAN": 1.4}, {"member": "(-2/-3)", "HSE06": 0.99, "DD-r²SCAN": 1.03, "r²SCAN": 0.9}]}, {"quantity": "the classical barrier to capturing an electron, in eV, where the level is in the gap and the curves give one under 2.5", "methods_and_checks": ["DFT, in supercells of 120 to 224 sites, with the screened hybrid HSE06, r²SCAN with 1/ε∞ of exact exchange (DD-r²SCAN), the middle-range hybrid HISS and plain r²SCAN. Each has its own band edges and its own curves, along the line between the two charges' minima. A small v is a vacancy. These missed their lab check: half of 16 in HSE06 were 0.12 to 2.3 eV where the measured activation energy is under 0.09, so a high one doesn't show that the real capture is slow."], "members": [{"member": "(+1/0)", "note": "0 is never the stable charge."}, {"member": "(-1/-2)", "note": "-1 is never the stable charge. Its own record has further notes."}, {"member": "(-2/-3)", "note": "DD-r²SCAN's and HISS's rest on an extended curve.", "r²SCAN": 0.04}]}, {"quantity": "the classical barrier to capturing a hole, in eV, where the level is in the gap and the curves give one under 2.5", "methods_and_checks": ["DFT, in supercells of 120 to 224 sites, with the screened hybrid HSE06, r²SCAN with 1/ε∞ of exact exchange (DD-r²SCAN), the middle-range hybrid HISS and plain r²SCAN. Each has its own band edges and its own curves, along the line between the two charges' minima. A small v is a vacancy. These missed their lab check: half of 16 in HSE06 were 0.12 to 2.3 eV where the measured activation energy is under 0.09, so a high one doesn't show that the real capture is slow."], "members": [{"member": "(+1/0)", "note": "0 is never the stable charge. HSE06's, DD-r²SCAN's, HISS's and r²SCAN's rest on an extended curve.", "HSE06": 0.01, "DD-r²SCAN": 0.04, "HISS": 0.05, "r²SCAN": 0.02}, {"member": "(-1/-2)", "note": "-1 is never the stable charge. Its own record has further notes. HSE06's, DD-r²SCAN's, HISS's and r²SCAN's rest on an extended curve.", "HSE06": 0.0, "DD-r²SCAN": 0.03, "HISS": 0.03, "r²SCAN": 0.06}, {"member": "(-2/-3)"}]}]}